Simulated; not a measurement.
{"fragment": "CH3C(O)CHC(C)O", "formula": "C5H4O2", "face": "CoSi₂(111)", "about": "Part of a network of reactions for the thermal atomic layer deposition of CoSi2 on itself. The slab was cut from the crystal at rev-vdW-DF2's lattice (a = 5.349 Å), and is 10.7 Å thick, with its lowest 50% of atoms held and Si outermost. In rev-vdW-DF2 it had the lowest surface energy of 18 endings of 9 low-index faces that aren't polar, each in its smallest cell, at chemical potentials midway between those of the film's equilibria with its two neighbouring solids. In rev-vdW-DF2's tests of this slab with Cl, CO and an adatom, a finer k-mesh than the energies' moved an energy of adsorption by up to 0.02 eV (1.6%), a wider cell (where the site was the same) by 0.01 eV (1.2%), and more held layers by 0.09 eV (7.5%), where the percentages are of those energies' mean size.", "method": "Plane-wave PAW DFT. rev-vdW-DF2 made the structures and vibrations, from starts that learned potentials proposed, and r²SCAN+rVV10, optB88-vdW and RPBE are single points on those structures. optB88-vdW is close kin to rev-vdW-DF2, so their agreement shows little, and RPBE has no dispersion, so it binds large fragments too weakly. A star marks what is adsorbed. Each fragment is alone in its cell on a clean face, where a film that grows is crowded and rough. Energies are electronic, with no zero-point energy unless they say so. The slab is Co36Si72, with its lowest 54 atoms held, in a cell of 1.12 nm² by 30 Å, with a dipole correction. Its k-mesh is 2×2 shifted for structures and 3×3 shifted for energies, which are extrapolated from a Gaussian smearing of 0.2 eV. Each energy had a search for lower electronic states. rev-vdW-DF2's also tested for a magnet, and the other methods have spin only where it found one. Free molecules and solids were relaxed in rev-vdW-DF2 too, in cells and meshes of their own, and each method has one cutoff for them and the slab. Atoms count as bonded within 1.22 times the sum of their covalent radii plus 0.1 Å, and hollows of different stacking aren't told apart. Wavenumbers are with the slab held still, so by the reduced mass the stretch of a bond to one of its atoms is too low, by up to about half where that atom is much the lighter.", "search": "The learned potential PET-MAD relaxed 112 starts, which were made by docking it at random sites. It then tried 96 changes to the lowest. Another learned potential relaxed 144 more starts. DFT relaxed 3 of the proposed structures.", "known_errors": ["Against 9 binding energies of H, O and small molecules on Ru, Rh and Ir, derived from measurements, the mean absolute error was 0.33 eV (29% of the mean size) in rev-vdW-DF2, 0.49 (43%) in r²SCAN+rVV10, 0.33 (29%) in optB88-vdW and 0.29 (25%) in RPBE. In rev-vdW-DF2, all of them were too strong. RPBE's error is mostly that of NH₃ and two alkanes, which it binds too weakly or not at all. In rev-vdW-DF2, 7 differences between them of over 0.2 eV (0.61 on average) were 25% off, and 100% had the right sign. So rev-vdW-DF2 missed our pass mark (0.2 eV and 25%, with differences under 50% off and 85% right in sign). Trends between faces are barely tested. No measured case had a halogen, a precursor or a large ligand, or was on Mo or a compound.", "A random 75 early fragments were searched again, about three times as hard and from another seed. In rev-vdW-DF2 that found a state over 0.1 eV lower (3% of a mean formation energy) in 6 of them, by at most 0.8 eV. The larger ones among them had had about 50 to 65 starts on PET-MAD, where later ones have 112."], "first_starts_that_became_something_else_on_PET-MAD": {"CH3C(O)CHCCO*": 2, "cyclo[C(CH3)CHC(O)CO]*": 2, "cyclo[C(O)CH2CHC(O)CH]*": 1, "cyclo[C(CH3)(O)CC(O)CH]*": 1}, "formation_energy_eV": {"reaction": "5 CH4(g) + 2 H2O(g) → CH3C(O)CHC(C)O* + 10 H2(g)", "rev-vdW-DF2": 5.24, "r²SCAN+rVV10": 5.85, "optB88-vdW": 5.07, "RPBE": 7.15, "range": "2.08 eV, 36% of their mean size (0.78 eV without RPBE)", "signs": "agree"}, "in_rev-vdW-DF2": {"bonded": "C to 2 Co and 2 Si; O to 1 Si (×2)", "bonds_to_the_slab_Å": {"C1–Si(s)": [1.83, 2.12], "C1–Co(s)": [2.01, 2.2], "O3–Si(s)": [1.78], "O11–Si(s)": [1.72]}, "own_bonds_Å": {"C1–C2": 1.44, "C2–O3": 1.33, "C2–C4": 1.42, "C4–C6": 1.38, "C6–C7": 1.49, "C6–O11": 1.33}, "bader_charge_e": -2.5, "bader_charges_e": {"C1": -1.28, "C2": 0.62, "O3": -1.29, "C4": -0.0, "C6": 0.6, "C7": 0.04, "O11": -1.34}, "work_function_eV": {"clean": 5.15, "with_it": 4.22}, "d_band_centre_of_the_bonded_atoms_when_clean_eV": -1.26, "largest_move_of_a_slab_atom_Å": 0.92, "poses_and_their_eV_above_it_on_the_structures_mesh": [["C to 2 Co and 2 Si; O to 1 Si (×2)", 0.0], ["C to 1 Co and 2 Si; O to 1 Si (×2)", 0.3]], "structure_Å": "C1 0.00 0.00 0.40; C2 0.55 -0.55 1.61; O3 1.04 -1.78 1.62; C4 0.57 0.14 2.86; H5 1.12 -0.32 3.67; C6 -0.14 1.29 3.12; C7 -0.09 2.00 4.43; H8 0.53 1.46 5.15; H9 0.32 3.01 4.27; H10 -1.10 2.13 4.83; O11 -0.96 1.87 2.24; Si(s) 1.06 -0.38 -1.40; Co(s) 0.96 1.75 -0.53; Co(s) -0.88 -1.42 -0.73; Si(s) -1.15 1.41 0.59; Si(s) 1.09 -2.53 0.01"}, "notes_on_the_results": {"doubts": ["It moves an atom of the slab by 0.92 Å, so it doesn't simply lie on the face as that was cut."]}, "run_times": ["a search for a fragment's poses with the learned potential PET-MAD (119 atoms): 1,375 s on 16 vCPUs (AMD EPYC).", "relaxations with a learned potential, and not DFT (119 atoms): 17 s on one shared H100.", "rev-vdW-DF2 relaxation of a slab, 4 runs (108 to 119 atoms): 32 to 299 s each on 16 vCPUs (AMD EPYC).", "rev-vdW-DF2 single point on a slab, with a search for lower electronic states, 3 runs (108 to 119 atoms): 27 to 518 s each on 16 vCPUs (AMD EPYC).", "r²SCAN+rVV10 single point on a slab, with a search for lower electronic states, 2 runs (108 to 119 atoms): 159 to 296 s each on 16 vCPUs (AMD EPYC).", "optB88-vdW single point on a slab, with a search for lower electronic states, 2 runs (108 to 119 atoms): 43 to 86 s each on 16 vCPUs (AMD EPYC).", "RPBE single point on a slab, with a search for lower electronic states, 2 runs (108 to 119 atoms): 38 to 66 s each on 16 vCPUs (AMD EPYC).", "rev-vdW-DF2 force constants of an adsorbate by finite differences in the DFT code, 2 runs (119 atoms): 733 to 734 s each on 16 vCPUs (AMD EPYC)."]}